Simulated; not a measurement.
{"formula": "NaFe3(SO4)2(OH)6", "space_group": "C2", "property": "lattice thermal conductivity", "of": {"temperature_K": 600}, "method": {"name": "the phonons' Boltzmann equation with three-phonon, four-phonon and isotope scattering but none by spins, and wave-like tunnelling between branches, on forces from r²SCAN+U", "program": "The DFT code, phono3py 4.13 and FourPhonon 1.3, with our own scripts for the force constants", "known_error": "In our tests near 300 K, some in PBEsol, crystals that were too anharmonic for this method or had imaginary modes came out at 0.3 to 4 times the measured value."}, "notes": ["The forces are those of the antiferromagnetic state that was calculated, at 0 K. Heat that the spins carry is left out, and so is their scattering of phonons. That scattering would lower the lattice's part, above all where the spins are disordered. In our test at 300 K, MnF₂, MnO and MnTe, and NiO and Fe₂O₃ with a U, came out at 0.7 to 1.4 times their measured conductivities, but Cr₂O₃ at 3.4 times.", "Wavevectors q are in the reciprocal axes of the conventional cell.", "The remaining notes are on the crystal's structure and ground state.", "In our tests on oxides, the gap in r²SCAN with a U missed measured ones by 0.5 eV on average, and was about as often too wide as too narrow.", "r²SCAN+U can choose the wrong magnetic order, or give one to a crystal that really has none."], "caution": "Some of these results are doubtful; see the notes after them.", "structure": {"cell": {"a": 11.782, "b": 7.344, "c": 6.936, "beta": 121.2}, "sites": [["Na", "2a", 0, 0, 0], ["Fe", "2b", 0, 0.9812, 0.5], ["Fe", "4c", 0.249, 0.7322, 0.9998], ["H", "4c", 0.012, 0.688, 0.6936], ["H", "4c", 0.0126, 0.2781, 0.6919], ["H", "4c", 0.1931, 0.4824, 0.7183], ["S", "4c", 0.1868, 0.4819, 0.3141], ["O", "4c", 0.069, 0.1704, 0.7434], ["O", "4c", 0.07, 0.7944, 0.7421], ["O", "4c", 0.098, 0.4828, 0.4036], ["O", "4c", 0.1613, 0.3165, 0.1744], ["O", "4c", 0.1615, 0.6471, 0.1742], ["O", "4c", 0.1734, 0.9818, 0.4955], ["O", "4c", 0.2426, 0.4826, 0.8827]], "relaxed_in": "r²SCAN+U (U = 2.5 eV on Fe)", "starting_structure": "a measured one from the Crystallography Open Database"}, "values": {"conductivity_W_per_m_K": null}, "ground_state": {"method": "r²SCAN+U", "program": "dft", "energy_above_hull_meV_per_atom": 0, "magnetic_order": "antiferromagnetic"}, "notes_on_the_results": {"notes": ["The conductivity isn't settled, since at 600 K the calculated widths of its phonons are on average 30.5% of their frequencies, counting none as over 100%, and we trust this perturbation theory only up to 8%. Without four-phonon scattering, whose calculated rates are unsure once they are so high, the mean width would be 8.9%. The fitted force constants give no imaginary phonon.", "The solution itself came to 1.20 W/(m K), as a mean over directions. That and the figures below may be far off, and count as no values. In our tests, crystals that were too anharmonic mostly came out at 0.4 to 0.9 times their measured conductivities, but CuI at 4 times. The force constants were fitted to the forces in 70 randomly displaced supercells, with Born charges found by perturbation theory with PBEsol+U, on the crystal as relaxed in that, with a U of 3.5 eV on Fe.", "By direction, the solution came to 0.94 W/(m K) along a, 1.38 along b and 1.01 along c, and its principal values are 0.84, 1.38 and 1.38. The lowest lies 25° from a.", "The heat capacity is 3.35 MJ/(m³ K). In displacements as large as classical thermal motion's, the cubic forces are 22% of the harmonic ones. The strongest bonds set that figure, which says little of a loosely held atom. Over all the modes, most of which carry little heat, the phonons' widths are on average 30.5% of their frequencies, and would be 8.9% without four-phonon scattering. Four-phonon collisions make 39% of the scattering of those that carry the heat.", "Half of the heat is carried by phonons below 94 cm⁻¹, and nine tenths below 478, in a spectrum that reaches 3583 and whose widest gap runs from 1210 to 3514. Half is carried by free paths of over 0.52 nm, in modes that hold 2.2% of the heat capacity. Half is carried by phonons that are faster than 2.1 km/s, and half by those that live longer than 0.27 ps. These medians follow whichever modes still carry the heat, so more scattering can raise them.", "By frequency, in steps of 200 cm⁻¹ from zero, the shares of the heat are 64, 21, 9, 0, 0 and 6%. By branch, counted from the lowest at each wavevector, the first 6 carry 5, 19, 6, 10, 9 and 3%, and the other 72 together 47%.", "These are the 8 modes with the largest shares of the heat on this mesh of 210 wavevectors, each with its number of equivalent wavevectors, its frequency, speed and lifetime, and their joint share: branch 2 at q = (1/3, 0, 0), ×2, 40 cm⁻¹, 3.1 km/s, 5.7 ps, 7.5%; branch 2 at q = (1/3, 0, −1/7), ×2, 34 cm⁻¹, 3.0 km/s, 4.2 ps, 5.3%; branch 2 at q = (0, 1/5, 0), ×2, 35 cm⁻¹, 3.4 km/s, 1.9 ps, 3.1%; branch 1 at q = (0, 1/5, 0), ×2, 31 cm⁻¹, 3.3 km/s, 1.9 ps, 2.8%; branch 5 at q = (1/3, 0, 0), ×2, 67 cm⁻¹, 5.1 km/s, 0.52 ps, 1.8%; branch 2 at q = (1/3, 1/5, 0), ×4, 46 cm⁻¹, 2.5 km/s, 1.1 ps, 1.6%; branch 4 at q = (1/3, 2/5, −1/7), ×4, 75 cm⁻¹, 2.6 km/s, 1.1 ps, 1.4%; branch 5 at q = (0, 1/5, 1/7), ×4, 77 cm⁻¹, 4.5 km/s, 0.29 ps, 1.3%. The modes nearest Γ also stand for the longer waves that the mesh misses, so their shares, and those of the lowest frequencies, depend on the mesh. The four-phonon rates are sampled at random, so the lifetime and share of a mode that is scattered mostly that way can be far off.", "It would be 23% higher without four-phonon scattering, the same with one isotope of each element, and the same by relaxation times, which treat every collision as resisting the flow. Tunnelling between modes gives 83% of it, or 0.99 W/(m K), which is left out of the shares of the heat above. Our own correction for the longest sound waves, which phono3py's mesh samples poorly, gives 2% of the conductivity. In grains of 100 nm, whose walls scatter every phonon, it is 1.20 W/(m K), or 100% as much. That includes 0.99 W/(m K) of tunnelling, which was calculated again with the walls' scattering added to the modes' widths. Of the heat in those grains, tunnelling aside, half is carried below 98 cm⁻¹ and nine tenths below 483, and the lowest three branches carry 28%. With tunnelling, the conductivity within such a grain is 0.93 W/(m K) along a, 1.38 along b and 1.01 along c. Tunnelling isn't calculated again for the mean values without four-phonon scattering and with one isotope of each element, but is held at 0.99 W/(m K).", "By the fitted force constants, the lowest optical mode at Γ is 44 cm⁻¹, with 88% of its kinetic energy on Na; and the lowest mode of the waves that double the cell, at q = (1/2, 1/2, 0), is 33 cm⁻¹, with 85% of its kinetic energy on Na. Under 40 cm⁻¹ the fit can be off by tens of cm⁻¹, and can hide a weak instability. A mode can be low because its atoms are heavy, so these shares needn't show which atom is held most loosely.", "At 600 K its phonons are strongly damped. Heat then also shifts their frequencies, which is left out, and can change the value by a third or more. The widths and the four-phonon share may be too high, and the conductivity too low, since the crystal has stiff bonds, with phonons up to 3583 cm⁻¹, and where such bonds swing, as in a molecular ion, this method can overstate four-phonon scattering. Hydrogen's zero-point motion is large, and its effect on the force constants is left out. In our test, r²SCAN gave LiH 1.5 times its measured conductivity, and NaH 3 times a pressed pellet's.", "A separate calculation of its harmonic spectrum, by frozen waves, found no imaginary mode at its own wavevectors.", "The remaining notes are on the crystal's structure and ground state.", "The crystal's relaxation began in space group R-3m with 26 atoms in the primitive cell, and didn't keep that symmetry.", "In rougher runs, whose k-points may differ, another magnetic order lies only 0.6 meV per Fe above the one that is given, and has a gap in r²SCAN+U that is about 0.3 eV narrower.", "A non-collinear magnetic order, of which none was calculated, is likely to be lower."]}, "run_times": {"this_property": ["Drawing of randomly displaced supercells: 10 s on 4 vCPUs (AMD EPYC).", "r²SCAN+U single point, 74 runs (spin-polarised): from 19 s (156 atoms, 2 k-points) to 2.5 min (260 atoms, 6 k-points) on 16 vCPUs (AMD EPYC), summing to 64 min.", "PBEsol+U single point, 2 runs (52 atoms, spin-polarised): 16 s (24 k-points) and 41 s (90 k-points) on 16 vCPUs (AMD EPYC).", "PBEsol+U relaxation (52 atoms, 24 k-points, spin-polarised, 8 steps): 46 s on 16 vCPUs (AMD EPYC).", "PBEsol+U single point with band energies, 2 runs (52 atoms, 90 k-points, spin-polarised): 58 s (bands at 15 k-points) and 84 s (bands at 52 k-points) on 16 vCPUs (AMD EPYC).", "PBEsol+U DFPT permittivity and Born charges with their ground state (52 atoms, 36 k-points, further k-points of its own for the field's response, spin-polarised): 1.7 min on 16 vCPUs (AMD EPYC).", "phono3py and FourPhonon, phonon Boltzmann transport with three-phonon scattering and randomly sampled four-phonon processes, after a fit of force constants to given forces (26 atoms, 210 three-phonon q-points): 26 min on 16 vCPUs (AMD EPYC).", "Together these used 26 vCPU-hours."]}}